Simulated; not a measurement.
{"formula": "C10H21NO7", "space_group": "P2_1", "property": "refractive index and optical absorption", "method": {"name": "r²SCAN+rVV10 by independent particles, moved to HSE06's gap, without excitons, local fields, phonons or spin–orbit coupling", "program": "dft", "known_error": "In our tests on three crystals of molecules or rare-gas atoms the refractive index was 6 to 9% too high, partly because their relaxed cells are denser than the measured ones."}, "notes": ["The onsets rest on HSE06's gap, which is too narrow in such crystals, and leave out excitons, which lower a real edge and so take back much of that error, or reverse it. In our two tests, that gap lay 0.3 and 0.4 eV above the measured edge of absorption.", "Coordinates of k are in the reciprocal axes of the conventional cell.", "The remaining notes are on the crystal's structure and ground state.", "In a crystal of molecules, the gap in r²SCAN+rVV10 was typically 35 to 45% narrower than by G₀W₀ in our tests."], "structure": {"cell": {"a": 4.666, "b": 21.974, "c": 5.985, "beta": 89.92}, "sites": [["C", "2a", -0.0184, 0, 0.3198], ["C", "2a", 0.0997, 0.0541, 0.1902], ["C", "2a", 0.2013, 0.2672, 0.6008], ["C", "2a", 0.1974, 0.361, 0.3616], ["C", "2a", 0.2532, 0.0341, -0.0225], ["C", "2a", 0.3165, 0.148, 0.3409], ["C", "2a", 0.3562, 0.211, 0.6892], ["C", "2a", 0.3867, 0.3136, 0.4779], ["C", "2a", 0.3688, 0.4088, 0.2361], ["C", "2a", 0.5225, 0.1737, 0.5131], ["H", "2a", 0.0364, 0.252, 0.4847], ["H", "2a", 0.074, 0.5855, 0.8514], ["H", "2a", 0.1003, 0.3157, 0.0836], ["H", "2a", 0.0673, 0.3839, 0.4887], ["H", "2a", 0.1251, 0.515, 0.5272], ["H", "2a", 0.1142, 0.8128, 0.2639], ["H", "2a", 0.0998, 0.014, 0.8609], ["H", "2a", 0.1708, 0.4744, 0.7819], ["H", "2a", 0.147, 0.177, 0.9507], ["H", "2a", 0.1556, 0.9687, 0.3635], ["H", "2a", 0.1466, 0.6423, 0.3235], ["H", "2a", 0.2194, 0.442, 0.1662], ["H", "2a", 0.3563, 0.0724, 0.8945], ["H", "2a", 0.2963, 0.866, 0.8859], ["H", "2a", 0.4212, 0.0652, 0.4449], ["H", "2a", 0.3312, 0.7036, 0.5795], ["H", "2a", 0.4125, -0.0006, 0.0171], ["H", "2a", 0.5123, 0.2249, 0.8168], ["H", "2a", 0.519, 0.2912, 0.3514], ["H", "2a", 0.4746, 0.3553, 0.7636], ["H", "2a", 0.4875, 0.9326, 0.6485], ["O", "2a", -0.0007, 0.8316, 0.7845], ["O", "2a", 0.0706, 0.2966, 0.7879], ["O", "2a", 0.1511, 0.1714, 0.7868], ["O", "2a", 0.179, 0.1834, 0.2192], ["O", "2a", 0.3262, 0.6257, 0.3853], ["O", "2a", 0.4218, 0.8435, 0.3722], ["O", "2a", 0.4758, 0.8833, 0.9451], ["N", "2a", 0.2942, 0.0878, 0.3357]], "relaxed_in": "r²SCAN+rVV10", "starting_structure": "a measured one from the Crystallography Open Database"}, "values": {"refractive_index_at_long_wavelengths": 1.57, "electronic_permittivity": 2.45, "refractive_index_at_589_nm": 1.58, "refractive_index_at_589_nm_by_polarisation": {"at 38° from a": 1.54, "at 38° from c": 1.59, "along b": 1.6}, "birefringence_at_long_wavelengths": 0.053, "birefringence_at_589_nm": 0.058, "abbe_number": 69, "onset_of_direct_absorption_at_1_per_μm_eV": 6.66, "onset_above_band_gap_eV": 0.14, "onset_of_direct_absorption_at_10_per_μm_eV": 7.02, "direct_absorption_at_589_nm_per_μm": 0, "efficiency_of_an_ideal_solar_cell_0.5_μm_thick_by_direct_absorption_percent": 0.0}, "ground_state": {"method": "r²SCAN+rVV10", "program": "dft", "energy_above_hull_meV_per_atom": 155, "magnetic_order": "none"}, "notes_on_the_results": {"notes": ["Every transition is moved up by 1.27 eV, which makes the least direct gap 6.66 eV, as in HSE06. The band gap in HSE06 is 6.51 eV, and without phonons nothing is absorbed between the two.", "The transition across r²SCAN+rVV10's least direct gap, at a point near k = (0.38, 0, 0), is weak: its Kane energy 2|p|²/m is 0.09 eV, as a mean over polarisations. Several states lie at each end, and the Kane energy is summed over those at one end. The first transition at that point whose mean Kane energy is 1 eV or more lies 0.41 eV higher.", "Some polarisation reaches 1 per μm at 6.66 eV, and at 7.03 eV all of them do, a spread of 0.37 eV. The first polarisation lies at 21° from c and the last at 21° from a, 90° apart. In between, the strongest absorption falls back to 2.0 per μm, at 6.94 eV.", "Up to 14 eV, the mean ε₂, smoothed by 0.1 eV, has a peak of 1.1 at 7.1 eV.", "The remaining notes are on the crystal's structure and ground state.", "Its volume ends 7% smaller than in the measured structure from which it began. The calculation leaves out thermal and zero-point expansion."]}, "run_times": {"this_property": ["HSE06 single point with band energies (78 atoms, 12 k-points, bands at 8 k-points): 39 s on 32 vCPUs (Intel Xeon).", "r²SCAN+rVV10 single point with independent-particle optics (78 atoms, 30 k-points, 273 bands, k·p interpolation between the k-points): 55 s on 16 vCPUs (AMD EPYC).", "r²SCAN+rVV10 single point with independent-particle optics (78 atoms, 30 k-points, 1 k-point for the optics, 117 empty bands): 89 s on 16 vCPUs (Intel Xeon).", "Together these used 59 vCPU-minutes."]}}